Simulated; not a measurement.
{"material": "amorphous Ti₀.₆Sc₀.₄O₁.₈ on monolayer WS₂", "family": "amorphous insulators on monolayer channels", "design": {"channel": "WS2", "host": "Ti", "guest": "Sc", "share": 0.4, "nitrogen": 0}, "what": "one periodic stack of amorphous Ti₀.₆Sc₀.₄O₁.₈ and monolayer WS₂, with two interfaces", "formula": "Sc16Ti24W12H8O76S24", "method": "A stack is periodic, with one perfect trigonal prismatic sheet of 12 formula units between the two faces of a film of the insulator. The film was melted and quenched alone by the learned potential PET-MAD, with every mass set to 25 u, and four hydrogens on each face, which extra anions balance (two H₂O in an oxide). Restraints kept it within 21 Å, the anions apart, and each hydrogen on an anion near its face. That potential, with D3's dispersion, laid the sheet on the film and set the stack's height. Then r²SCAN+rVV10 relaxed its atoms for up to about eight steps at Γ, and r²SCAN at one other k-point lined up the sheet and the film's middle by the potentials at their atoms. The insulator's edges are medians over 6 cells of the glass alone, which PET-MAD quenched and r²SCAN relaxed. They are from PBE0 with 1/ε∞ of exact exchange, in one snapshot of PET-MAD's zero-point and 300 K vibrations. The sheet is cut from the 2H crystal, as r²SCAN+rVV10 relaxes that. Its edges are the free sheet's in HSE06, each moved as spin–orbit coupling moves r²SCAN's. The code is our DFT code, but for the crystal, the spin–orbit shifts and the glass's ε∞, which are VASP's.", "check_against_measurements": {"summary": "This method failed its check, against 20 barriers for holes by photoemission on MoS₂ and WS₂ of one or more layers. A change of insulator was 1.31 eV off (root mean square), where 0.5 was allowed and predicting no change gives 1.28. The values were 1.0 eV off, and the worst, one each of TiO₂ and ZnO, 2.5 eV. Three changes of channel on silica were 0.95 eV off, against 0.57. Six conduction edges by internal photoemission were from 0.4 eV too low to 1.4 eV too high. These figures are from before hydrogen was tethered to the anions in the melt. The channel's gap, which the barrier for electrons subtracts, is unchecked, as are the density, the permittivity and the bonds.", "properties": {}}, "caveats": ["The barriers rest on the dipoles of the film's faces, which the potential and the assumed amount of hydrogen set, and the standard errors leave that out. The potential feels no long-range field, and nothing keeps a film unpolarised. So a stack's barriers are for the film's middle, between faces whose own can differ by 2 eV. An insulator that is grown on a sheet may meet it quite differently, and its screening of the sheet's gap isn't included.", "A stack has a gap if r²SCAN gives it over 0.3 eV at its one k-point. The others are averaged in, and the mean is unsound if they are the majority.", "By our own rule, a cell is partly crystallised if its cations' strongest Bragg peak is over half a perfect crystal's. Glassy ones have 0.15 to 0.4 of it, and some lie between.", "The hybrid's gaps of these glasses can miss those of real films by about 2 eV either way. Silica's is 9.9 eV against a measured 8.9 (Afanas'ev and Stesmans, 2000).", "The quick quench leaves defects in some films, such as molecules of water, or silicon with under four anions."], "this_stack": {"electron_barrier_ev": 0.938, "hole_barrier_ev": 1.92, "r2scan_gap_at_one_k_point_ev": 2.453}, "mean_of_all_stacks": {"electron_barrier_ev": 0.622, "hole_barrier_ev": 2.236, "percent_with_a_gap": 100.0}, "partly_crystallised": false, "strongest_bragg_peak_of_the_cations": 0.317, "closest_pair_across_without_hydrogen": {"atoms": "S–O", "angstrom": 2.89}, "hydrogens_on_no_anion": 0, "oxygens_with_two_or_more_hydrogens": 2, "quench_ps": 14.7, "structure_from_learned_potential": {"lattice_angstrom": [[10.97, 0.0, 0.0], [-5.485, 9.5, 0.0], [0.0, 0.0, 22.755]], "sites_fractional": [["W", 0.1912, 0.7051, 0.0628], ["S", 0.8555, 0.3708, 0.9948], ["S", 0.8565, 0.3726, 0.132], ["W", 0.3559, 0.0383, 0.0628], ["S", 0.0227, 0.7042, 0.9942], ["S", 0.0245, 0.7072, 0.1294], ["W", 0.1895, 0.2043, 0.063], ["S", 0.8542, 0.8709, 0.9945], ["S", 0.856, 0.8713, 0.132], ["W", 0.3549, 0.5363, 0.0636], ["S", 0.0219, 0.2046, 0.9947], ["S", 0.0225, 0.2047, 0.1318], ["W", 0.5232, 0.8721, 0.0641], ["S", 0.1897, 0.5375, 0.9947], ["S", 0.1891, 0.5387, 0.1319], ["W", 0.5218, 0.3706, 0.0632], ["S", 0.1898, 0.0386, 0.9936], ["S", 0.1889, 0.0375, 0.1315], ["W", 0.6895, 0.7039, 0.0638], ["S", 0.3557, 0.3711, 0.9943], ["S", 0.3554, 0.3704, 0.1322], ["W", 0.8558, 0.0379, 0.0635], ["S", 0.5224, 0.7036, 0.9963], ["S", 0.5222, 0.7041, 0.1321], ["W", 0.6888, 0.2054, 0.0639], ["S", 0.3578, 0.8714, 0.9945], ["S", 0.3568, 0.8724, 0.1321], ["W", 0.855, 0.5375, 0.0628], ["S", 0.5236, 0.205, 0.9943], ["S", 0.5215, 0.2044, 0.1319], ["W", 0.0229, 0.8729, 0.0622], ["S", 0.6888, 0.5381, 0.9946], ["S", 0.6886, 0.5371, 0.1319], ["W", 0.0228, 0.3718, 0.0633], ["S", 0.6896, 0.0398, 0.9957], ["S", 0.6901, 0.0393, 0.1321], ["O", 0.6581, 0.1931, 0.2501], ["O", 0.2788, 0.2705, 0.8155], ["O", 0.1729, 0.4485, 0.7854], ["Sc", 0.9225, 0.4999, 0.5875], ["Ti", 0.8383, 0.9689, 0.7353], ["Sc", 0.0601, 0.0737, 0.4989], ["Ti", 0.6346, 0.2788, 0.3271], ["O", 0.6425, 0.993, 0.564], ["O", 0.7606, 0.9392, 0.3597], ["Sc", 0.6493, 0.663, 0.7244], ["O", 0.3526, 0.441, 0.571], ["O", 0.582, 0.774, 0.4451], ["O", 0.6946, 0.827, 0.7791], ["Ti", 0.3418, 0.9824, 0.4804], ["O", 0.1081, 0.8615, 0.6515], ["Ti", 0.1446, 0.2927, 0.3872], ["O", 0.4967, 0.8573, 0.349], ["O", 0.0463, 0.4113, 0.5554], ["O", 0.0559, 0.3378, 0.3354], ["O", 0.5943, 0.8804, 0.2465], ["Sc", 0.5717, 0.1287, 0.5745], ["O", 0.8862, 0.3197, 0.6486], ["Ti", 0.9599, 0.6943, 0.6901], ["Ti", 0.3494, 0.46, 0.7974], ["O", 0.5452, 0.4861, 0.7788], ["O", 0.6363, 0.2889, 0.7488], ["O", 0.2068, 0.1338, 0.5838], ["Sc", 0.9325, 0.9094, 0.3676], ["O", 0.4934, 0.9369, 0.776], ["O", 0.8473, 0.3966, 0.4455], ["Ti", 0.6838, 0.6915, 0.4682], ["O", 0.9739, 0.7268, 0.3572], ["O", 0.3159, 0.6594, 0.4858], ["Sc", 0.3738, 0.6778, 0.3982], ["O", 0.9843, 0.0391, 0.7865], ["O", 0.8799, 0.838, 0.4558], ["Ti", 0.1759, 0.8132, 0.3441], ["O", 0.7374, 0.4533, 0.8653], ["O", 0.4135, 0.5775, 0.8555], ["Ti", 0.7798, 0.2676, 0.7208], ["Sc", 0.6471, 0.5555, 0.5841], ["Ti", 0.7975, 0.611, 0.3254], ["O", 0.9061, 0.4187, 0.7644], ["O", 0.308, 0.4716, 0.413], ["Sc", 0.231, 0.46, 0.502], ["Ti", 0.6423, 0.9896, 0.4055], ["Ti", 0.1767, 0.1039, 0.7814], ["O", 0.2969, 0.2771, 0.3501], ["O", 0.8809, 0.8447, 0.691], ["O", 0.628, 0.873, 0.8838], ["O", 0.2454, 0.9861, 0.7986], ["O", 0.6001, 0.4454, 0.2968], ["Sc", 0.4891, 0.8082, 0.5274], ["O", 0.0888, 0.7117, 0.7538], ["Ti", 0.2991, 0.1121, 0.3441], ["Ti", 0.0821, 0.0146, 0.6429], ["O", 0.0428, 0.1003, 0.4087], ["Sc", 0.2259, 0.7725, 0.6147], ["O", 0.0527, 0.6064, 0.6539], ["O", 0.5403, 0.5624, 0.6523], ["O", 0.7849, 0.7613, 0.2945], ["O", 0.3553, 0.8726, 0.6862], ["O", 0.7827, 0.1109, 0.4549], ["Ti", 0.885, 0.2731, 0.4933], ["Ti", 0.3586, 0.2857, 0.5465], ["O", 0.5547, 0.3086, 0.3947], ["O", 0.1826, 0.3932, 0.6581], ["O", 0.8892, 0.6025, 0.2444], ["O", 0.7526, 0.2975, 0.5421], ["Ti", 0.5574, 0.9656, 0.6987], ["O", 0.6039, 0.1286, 0.6608], ["O", 0.2771, 0.7232, 0.8167], ["O", 0.3612, 0.6841, 0.6078], ["Sc", 0.4959, 0.9801, 0.2816], ["O", 0.0218, 0.5281, 0.8717], ["O", 0.6588, 0.7441, 0.5489], ["Ti", 0.3634, 0.5489, 0.6511], ["Sc", 0.6586, 0.3807, 0.4767], ["O", 0.7628, 0.0994, 0.741], ["O", 0.2399, 0.2627, 0.4839], ["O", 0.9538, 0.9047, 0.5683], ["Sc", 0.4829, 0.7615, 0.8122], ["Sc", 0.7837, 0.9458, 0.5938], ["O", 0.5439, 0.4946, 0.4762], ["O", 0.1274, 0.9797, 0.3204], ["O", 0.2766, 0.8475, 0.281], ["O", 0.9472, 0.1507, 0.5468], ["O", 0.8058, 0.6123, 0.7471], ["O", 0.4457, 0.164, 0.4979], ["O", 0.0646, 0.6923, 0.5472], ["O", 0.486, 0.9416, 0.4581], ["Ti", 0.6275, 0.7986, 0.3065], ["Ti", 0.6909, 0.4506, 0.789], ["Ti", 0.9744, 0.7801, 0.5189], ["O", 0.816, 0.5838, 0.632], ["Sc", 0.4828, 0.4578, 0.3797], ["Sc", 0.9902, 0.4567, 0.3789], ["O", 0.7057, 0.6084, 0.3926], ["O", 0.6577, 0.8826, 0.6704], ["O", 0.4376, 0.1445, 0.2944], ["Ti", 0.0178, 0.2819, 0.6198], ["O", 0.1453, 0.9329, 0.4882], ["O", 0.49, 0.6242, 0.3331], ["O", 0.0545, 0.3565, 0.4464], ["O", 0.8183, 0.4331, 0.3302], ["O", 0.6395, 0.1246, 0.3585], ["O", 0.7977, 0.5988, 0.5138], ["O", 0.4212, 0.6171, 0.7342], ["O", 0.174, 0.6529, 0.3751], ["O", 0.2999, 0.969, 0.3939], ["O", 0.1946, 0.1196, 0.7025], ["Ti", 0.2827, 0.8574, 0.7663], ["O", 0.3674, 0.9245, 0.5562], ["O", 0.9503, 0.0912, 0.6546], ["Ti", 0.0853, 0.546, 0.7956], ["O", 0.5469, 0.3457, 0.5712], ["H", 0.5648, 0.4434, 0.2579], ["H", 0.7506, 0.2046, 0.245], ["H", 0.9302, 0.6722, 0.2135], ["H", 0.884, 0.5168, 0.2305], ["H", 0.7184, 0.8982, 0.8665], ["H", 0.0936, 0.5785, 0.9007], ["H", 0.6132, 0.8103, 0.9167], ["H", 0.8323, 0.4733, 0.8753]]}, "structure_after_r2scan": {"lattice_angstrom": [[10.97, 0.0, 0.0], [-5.485, 9.5, 0.0], [0.0, 0.0, 22.755]], "sites_fractional": [["W", 0.2294, 0.7457, 0.0656], ["S", 0.8934, 0.4109, 0.9969], ["S", 0.8944, 0.4122, 0.1348], ["W", 0.3952, 0.0793, 0.0653], ["S", 0.0623, 0.7456, 0.9963], ["S", 0.0625, 0.7476, 0.133], ["W", 0.2283, 0.2455, 0.065], ["S", 0.8947, 0.9129, 0.9959], ["S", 0.895, 0.912, 0.1343], ["W", 0.3936, 0.5775, 0.0648], ["S", 0.0614, 0.2461, 0.9963], ["S", 0.0621, 0.2458, 0.1344], ["W", 0.5623, 0.9123, 0.0661], ["S", 0.2269, 0.5785, 0.9963], ["S", 0.2286, 0.5786, 0.1346], ["W", 0.5611, 0.412, 0.0643], ["S", 0.229, 0.0794, 0.9959], ["S", 0.2282, 0.079, 0.1341], ["W", 0.7292, 0.7453, 0.065], ["S", 0.3942, 0.4116, 0.9955], ["S", 0.3951, 0.4122, 0.1339], ["W", 0.8955, 0.0792, 0.0655], ["S", 0.5617, 0.7445, 0.9972], ["S", 0.5612, 0.7429, 0.1336], ["W", 0.7273, 0.2454, 0.066], ["S", 0.3959, 0.9121, 0.9968], ["S", 0.3964, 0.9134, 0.1349], ["W", 0.8943, 0.5785, 0.0651], ["S", 0.5618, 0.245, 0.9959], ["S", 0.5604, 0.2468, 0.1341], ["W", 0.0617, 0.9134, 0.0647], ["S", 0.7288, 0.579, 0.9957], ["S", 0.7268, 0.5781, 0.1338], ["W", 0.0611, 0.4122, 0.0656], ["S", 0.7289, 0.0801, 0.9972], ["S", 0.7292, 0.0789, 0.1346], ["O", 0.646, 0.1761, 0.2505], ["O", 0.2697, 0.2612, 0.8132], ["O", 0.1647, 0.4412, 0.7855], ["Sc", 0.9068, 0.4842, 0.5863], ["Ti", 0.8287, 0.9599, 0.7363], ["Sc", 0.0462, 0.0581, 0.4991], ["Ti", 0.6225, 0.2652, 0.3264], ["O", 0.6255, 0.9759, 0.5655], ["O", 0.7485, 0.923, 0.3598], ["Sc", 0.6371, 0.6504, 0.7243], ["O", 0.3442, 0.4278, 0.5702], ["O", 0.5672, 0.7588, 0.4439], ["O", 0.6847, 0.8158, 0.7798], ["Ti", 0.3276, 0.9665, 0.4795], ["O", 0.0975, 0.8458, 0.6485], ["Ti", 0.1334, 0.2774, 0.387], ["O", 0.4847, 0.8428, 0.3487], ["O", 0.0319, 0.3951, 0.5548], ["O", 0.0443, 0.322, 0.335], ["O", 0.587, 0.8723, 0.247], ["Sc", 0.5561, 0.1141, 0.5738], ["O", 0.8711, 0.3039, 0.6477], ["Ti", 0.9459, 0.6805, 0.6881], ["Ti", 0.3415, 0.4526, 0.797], ["O", 0.5357, 0.4758, 0.779], ["O", 0.6239, 0.2748, 0.7498], ["O", 0.1903, 0.1185, 0.5836], ["Sc", 0.9198, 0.8938, 0.3671], ["O", 0.4841, 0.9278, 0.7716], ["O", 0.8358, 0.3815, 0.4452], ["Ti", 0.6709, 0.678, 0.4671], ["O", 0.9598, 0.7149, 0.3606], ["O", 0.3019, 0.6448, 0.4845], ["Sc", 0.359, 0.6617, 0.3963], ["O", 0.9756, 0.031, 0.7869], ["O", 0.8671, 0.8243, 0.4561], ["Ti", 0.1606, 0.797, 0.3421], ["O", 0.7307, 0.4425, 0.865], ["O", 0.4079, 0.5723, 0.8548], ["Ti", 0.7677, 0.2547, 0.7206], ["Sc", 0.6276, 0.5373, 0.5817], ["Ti", 0.7875, 0.5978, 0.325], ["O", 0.8953, 0.4068, 0.7628], ["O", 0.2965, 0.4562, 0.4129], ["Sc", 0.2192, 0.4457, 0.5019], ["Ti", 0.6297, 0.9748, 0.4052], ["Ti", 0.1666, 0.093, 0.7804], ["O", 0.2866, 0.2631, 0.3492], ["O", 0.8804, 0.837, 0.6917], ["O", 0.5975, 0.9015, 0.8812], ["O", 0.2346, 0.9743, 0.7971], ["O", 0.591, 0.4326, 0.2954], ["Sc", 0.4768, 0.792, 0.526], ["O", 0.0787, 0.7008, 0.7515], ["Ti", 0.281, 0.0945, 0.3426], ["Ti", 0.0651, 0.9952, 0.6442], ["O", 0.0355, 0.0839, 0.4079], ["Sc", 0.211, 0.7539, 0.6123], ["O", 0.0379, 0.5896, 0.6523], ["O", 0.5306, 0.5503, 0.6519], ["O", 0.7731, 0.7463, 0.2932], ["O", 0.3413, 0.854, 0.6834], ["O", 0.7708, 0.0938, 0.4553], ["Ti", 0.8727, 0.2577, 0.4932], ["Ti", 0.3425, 0.2663, 0.5467], ["O", 0.5485, 0.2997, 0.3944], ["O", 0.1701, 0.3784, 0.657], ["O", 0.9172, 0.611, 0.2496], ["O", 0.7379, 0.2808, 0.5411], ["Ti", 0.5424, 0.9482, 0.6948], ["O", 0.5903, 0.1148, 0.6601], ["O", 0.2693, 0.7139, 0.8136], ["O", 0.3487, 0.6674, 0.6063], ["Sc", 0.4835, 0.9658, 0.2814], ["O", 0.0159, 0.5271, 0.8702], ["O", 0.6433, 0.7296, 0.5478], ["Ti", 0.3516, 0.5328, 0.6495], ["Sc", 0.6487, 0.3675, 0.4756], ["O", 0.7554, 0.0886, 0.7409], ["O", 0.2263, 0.2476, 0.484], ["O", 0.9396, 0.8901, 0.568], ["Sc", 0.4755, 0.7551, 0.8122], ["Sc", 0.7697, 0.9308, 0.5934], ["O", 0.533, 0.4815, 0.4757], ["O", 0.1124, 0.9608, 0.3169], ["O", 0.266, 0.8344, 0.2799], ["O", 0.9332, 0.1358, 0.5468], ["O", 0.7925, 0.5962, 0.7448], ["O", 0.4312, 0.1487, 0.4965], ["O", 0.0494, 0.6738, 0.5454], ["O", 0.4738, 0.9283, 0.4578], ["Ti", 0.6166, 0.7849, 0.3062], ["Ti", 0.6798, 0.4381, 0.7891], ["Ti", 0.9604, 0.7649, 0.5186], ["O", 0.8043, 0.5746, 0.6292], ["Sc", 0.4709, 0.4442, 0.3789], ["Sc", 0.9783, 0.4405, 0.3784], ["O", 0.6939, 0.5964, 0.3914], ["O", 0.6499, 0.867, 0.6709], ["O", 0.4249, 0.1301, 0.2954], ["Ti", 0.0036, 0.2658, 0.6194], ["O", 0.1318, 0.9188, 0.4888], ["O", 0.4771, 0.6094, 0.3323], ["O", 0.0428, 0.3401, 0.446], ["O", 0.8073, 0.4205, 0.3295], ["O", 0.6281, 0.1111, 0.359], ["O", 0.7838, 0.5829, 0.5127], ["O", 0.4118, 0.6046, 0.7337], ["O", 0.1596, 0.6367, 0.3732], ["O", 0.2821, 0.951, 0.3928], ["O", 0.1837, 0.1049, 0.7014], ["Ti", 0.2721, 0.8463, 0.7637], ["O", 0.3538, 0.9091, 0.5552], ["O", 0.9357, 0.0761, 0.6541], ["Ti", 0.0753, 0.5376, 0.7938], ["O", 0.5313, 0.3272, 0.5714], ["H", 0.5483, 0.4303, 0.2581], ["H", 0.7369, 0.1826, 0.2476], ["H", 0.956, 0.6842, 0.2198], ["H", 0.9055, 0.5257, 0.2318], ["H", 0.6919, 0.9639, 0.8669], ["H", 0.0892, 0.564, 0.8995], ["H", 0.6065, 0.8574, 0.917], ["H", 0.8273, 0.4687, 0.8755]]}, "definitions": "The barrier for holes is the channel's valence edge less the insulator's, and that for electrons is the insulator's conduction edge less the channel's. By our own rule, the glass's valence edge passes over one filled level for every 20 anions, which in oxides usually puts it 0.2 to 0.7 eV under the highest, and with nitrogen can put it further. Its conduction edge passes over up to as many empty levels that are spread over fewer than ten atoms.", "run_times": ["r²SCAN and HSE06 on the channel in our DFT code, 2 runs (3 to 12 atoms): 22 to 28 s each on 16 vCPUs (AMD EPYC, Intel Xeon).", "melt, quench and vibrations of the glass with PET-MAD, 6 runs (112 atoms): 1,436 to 2,249 s each on 4 vCPUs (AMD EPYC, Intel Xeon).", "r²SCAN relaxation of the glass in our DFT code, 6 runs (112 atoms): 162 to 376 s each on 16 vCPUs (AMD EPYC, Intel Xeon).", "levels of the glass in our DFT code, once with HSE06 and twice with dielectric-dependent PBE0, 6 runs (112 atoms): 349 to 673 s each on 16 vCPUs (AMD EPYC, Intel Xeon).", "melt and quench of the film with PET-MAD, 16 runs (124 atoms): 1,989 to 2,573 s each on 4 vCPUs (AMD EPYC).", "relaxation of the sheet on the film with PET-MAD and D3, 16 runs (160 atoms): 402 to 742 s each on 4 vCPUs (AMD EPYC).", "r²SCAN+rVV10 relaxation of the stack in our DFT code, 16 runs (160 atoms): 51 to 169 s each on 16 vCPUs (AMD EPYC, Intel Xeon)."]}